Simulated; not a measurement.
{"material": "amorphous Hf₃₇La₃₁Al₂₅Zr₇ oxynitride with 22% N", "nominal_atomic_percent": {"Al": 9.81, "Hf": 14.51, "La": 12.16, "N": 13.37, "O": 47.41, "Zr": 2.75}, "how_its_cells_were_made": "The learned potential PET-MAD-S 1.6 cooled 6 melts of about 99 atoms (starting temperature 4300 to 4500 K) at 94 to 99 K/ps, with its pressure corrected to DFT's, to 45% of their starting temperature, and then to 300 K in a few ps. VASP, in r²SCAN+rVV10 without spin, then relaxed each glass's atoms and volume at 0 K. Springs kept the hot anions from pairing. So fast a quench leaves more disorder than a real glass has, and the composition may really crystallise or unmix.", "cell": "Number 3 of 6. One cell's values scatter about the glass's.", "atoms_in_the_cell": {"Al": 10, "Hf": 14, "La": 13, "N": 13, "O": 47, "Zr": 2}, "structure": {"method": "A learned potential's quench, last relaxed in r²SCAN+rVV10 by our DFT code.", "cubic_cell_side_angstrom": 11.095, "positions_angstrom": {"Al": [[7.77, 5.67, 4.83], [2.82, 8.21, 4.83], [0.75, 7.85, 7.68], [5.59, 3.42, 5.58], [8.42, 3.75, 10.42], [11.05, 5.9, 4.05], [2.99, 6.91, 9.56], [8.95, 9.17, 2.03], [0.61, 8.71, 3.02], [4.35, 3.1, 3.07]], "Hf": [[3.8, 3.52, 10.63], [6.83, 1.45, 9.19], [3.79, 1.98, 7.42], [8.66, 3.27, 6.89], [4.14, 0.2, 4.6], [1.48, 0.65, 9.54], [9.29, 8.38, 5.49], [0.34, 9.02, 10.63], [6.94, 0.34, 5.9], [1.65, 10.47, 6.69], [8.84, 7.03, 8.75], [5.87, 4.94, 8.6], [7.61, 9.28, 10.73], [9.46, 1.12, 0.15]], "La": [[6.21, 8.0, 3.47], [10.07, 0.42, 4.01], [0.8, 2.92, 5.72], [9.37, 6.38, 1.03], [8.43, 3.32, 3.23], [9.72, 10.5, 8.06], [3.1, 5.55, 6.43], [5.93, 8.21, 7.09], [2.41, 5.83, 1.73], [3.82, 8.98, 1.08], [1.58, 1.29, 1.79], [0.5, 4.17, 9.26], [6.32, 0.72, 1.86]], "N": [[0.07, 11.05, 10.9], [0.89, 9.46, 8.64], [7.67, 8.05, 1.34], [9.58, 8.34, 10.21], [3.77, 3.84, 1.52], [7.3, 4.04, 5.56], [7.53, 7.38, 5.39], [5.23, 1.6, 5.85], [9.96, 2.75, 10.19], [5.54, 4.71, 10.57], [3.02, 0.13, 8.14], [4.8, 1.96, 9.36], [10.06, 7.66, 7.29]], "O": [[4.36, 6.34, 8.32], [10.87, 7.68, 4.24], [0.86, 10.43, 2.87], [4.88, 10.11, 2.85], [0.47, 0.98, 7.78], [9.28, 5.41, 9.92], [0.76, 2.1, 3.62], [5.61, 10.0, 5.39], [2.35, 3.41, 7.59], [6.09, 3.1, 2.61], [4.9, 3.93, 7.15], [1.94, 7.69, 0.03], [3.87, 1.42, 3.01], [4.28, 7.33, 5.19], [7.03, 5.68, 3.19], [5.77, 10.25, 0.02], [10.61, 8.54, 1.63], [8.2, 9.89, 6.38], [7.24, 6.1, 7.87], [4.72, 6.72, 1.79], [7.49, 0.9, 4.05], [10.9, 10.21, 5.86], [7.96, 1.39, 7.4], [7.24, 8.34, 9.02], [9.46, 5.26, 4.37], [2.24, 7.96, 3.14], [9.71, 1.78, 2.02], [8.25, 11.07, 9.81], [5.99, 10.8, 8.16], [2.79, 9.93, 5.0], [8.86, 9.42, 3.72], [7.97, 4.48, 0.95], [8.39, 10.63, 1.25], [0.17, 5.65, 2.3], [10.36, 4.12, 7.31], [1.3, 5.21, 4.92], [2.92, 10.86, 10.97], [2.57, 1.15, 5.81], [7.48, 3.48, 8.81], [1.95, 2.43, 10.43], [1.86, 8.11, 6.32], [9.59, 2.3, 5.4], [1.59, 6.52, 8.46], [7.41, 2.03, 11.08], [3.98, 8.51, 9.65], [4.27, 4.01, 4.55], [2.72, 5.24, 10.41]], "Zr": [[5.9, 4.99, 1.47], [4.4, 10.51, 9.43]]}}, "density": {"method": "The volume that VASP's r²SCAN+rVV10 gave after the learned potential's quench.", "known_error": "It was 4% from the measured density (root mean square) in 45 oxide glasses and dense films.", "g_per_cm3": 6.92}, "thermal_conductivity": {"method": "Calculated by the harmonic theory of Allen and Feldman, in r²SCAN+rVV10 without spin, by our plane-wave PAW DFT code. That relaxed the cell's atoms again at its volume, to 0.003 eV/Å, and found its force constants by perturbation theory, at 500 eV and Γ. They were interpolated to 4×4×4 wavevectors, with the long-ranged forces of the Born charges. A mode's diffusivity sums its couplings to the others by the heat flux, and we gave that sum's delta function a Gaussian's standard deviation of 1.1 meV, which is four spacings of the lower half of the modes. The modes have Bose–Einstein statistics, and the structure is frozen at every temperature. Anharmonicity, the long free paths of sound waves, any electrons' heat and a film's interfaces are left out.", "known_error": "It usually reads low, and it failed its check on films. For about 55 bulk oxide glasses at room temperature, it gave a median 0.8 of the measured value, and 0.65 to 1.1 for eight in ten. About a quarter of those were measured as diffusivities, which we multiplied by our own heat capacities. For 19 oxide and nitride films the median was 0.8 too, but that range was 0.5 to 1.6, and it predicted the changes between one laboratory's films no better than assuming none. In–Zn and In–Ga–Zn oxides read 0.45 to 0.75, and no oxide of Hf or Zr could be checked. Other temperatures are nearly unchecked, and the cold values can be much lower still, as Si₃N₄'s was at 100 K.", "cautions": ["Some of these results are doubtful; see the notes after them."], "at_300_k_w_per_m_k": 0.745, "along_x_y_and_z_at_300_k_w_per_m_k": [0.713, 0.714, 0.808], "by_temperature_w_per_m_k": {"100 K": 0.376, "150 K": 0.515, "200 K": 0.618, "250 K": 0.692, "300 K": 0.745, "400 K": 0.812, "500 K": 0.849, "600 K": 0.871}, "notes_on_the_results": {"cautions": ["In this cell, the Bragg reflections are near or over our limit for a glass, so there may be some crystalline order."]}}, "dielectric_response": {"method": "Perturbation theory in r²SCAN+rVV10 by our DFT code, on a shifted 2×2×2 mesh, with the ions' part from the harmonic modes at Γ. One soft mode can dominate that part in a cell.", "known_error": "These weren't themselves checked against measurements. In 356 oxide cells both constants were a median 2% above those of a method in VASP, whose static constant erred by about 25% against measured oxides. That one was 1.6 to 1.8 times too high for five of nine films with much La or Zr, and only 0.4 to 0.6 of the four highest measured constants, those of Nb₂O₅, SrTa₂O₆, LaLuO₃ and a bismuth borate.", "electronic_dielectric_constant": 4.53, "static_dielectric_constant": 20.1, "mean_born_charges_e": {"Al": 2.82, "Hf": 4.5, "La": 4.18, "N": -2.94, "O": -2.49, "Zr": 4.76}}, "run_times": ["r²SCAN+rVV10 relaxation, perturbation theory with a field and Allen–Feldman sums in our DFT code (99 atoms): 678 s on 16 vCPUs (AMD EPYC)."]}